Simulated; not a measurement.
{"step": "Ni(iPr-amd)2* → Ni(iPr-amd)* + iPr-amd*", "covered_by": "C2H5*, 8 in the cell, or 4.9 a nm²", "abbreviations": {"iPr-amd": "N,N'-diisopropylacetamidinate, C8H17N2"}, "face": "NiAl(110)", "about": "Part of a network of reactions for the thermal atomic layer deposition of NiAl on itself. The slab was cut from the crystal at rev-vdW-DF2's lattice (a = 2.881 Å), and is 6.2 Å thick, with its lowest 50% of atoms held and Al and Ni outermost. In rev-vdW-DF2 it had the lowest surface energy of 8 endings of 5 low-index faces that aren't polar, each in its smallest cell, at chemical potentials midway between those of the film's equilibria with its two neighbouring solids. In rev-vdW-DF2's tests of this slab with Cl, CO and an adatom, a finer k-mesh than the energies' moved an energy of adsorption by up to 0.02 eV (1.2%), a wider cell (where the site was the same) by 0.01 eV (1.1%), and more held layers by 0.04 eV (2.9%), where the percentages are of those energies' mean size.", "method": "Plane-wave PAW DFT in our DFT code. rev-vdW-DF2 made the structures and vibrations, from starts that learned potentials proposed, and r²SCAN+rVV10, optB88-vdW and RPBE are single points on those structures. optB88-vdW is close kin to rev-vdW-DF2, so their agreement shows little. RPBE has no dispersion, so it binds large fragments too weakly, to the slab and to each other. A star marks what is adsorbed. Energies are electronic, with no zero-point energy unless they say so. PET-MAD ran with D3 dispersion. The slab is Al56Ni56, with its lowest 56 atoms held, in a cell of 1.64 nm² by 27.5 Å, with a dipole correction. Its k-mesh is 2×2 shifted for structures and 3×3 for energies, which are extrapolated from a Gaussian smearing of 0.2 eV. Each energy had a search for lower electronic states. rev-vdW-DF2's also tested for a magnet, and the other methods have spin only where it found one. In a bond or a structure the slab's atoms are marked (s) and the layer's (l), and z is from the slab's highest atom under the layer alone. Atoms count as bonded within 1.22 times the sum of their covalent radii plus 0.1 Å, and hollows of different stacking aren't told apart. Wavenumbers are with the slab held still, so by the reduced mass the stretch of a bond to one of its atoms is too low, by up to about half where that atom is much the lighter. The layer is held still too, so the stretch of a heavy atom's bond to one of its light atoms can be several times too low. The layer's copies are spectators, and whatever the equation names is added to them. Every structure has that same count, which stay whole on the slab but are arranged anew, and its energy is taken against the layer alone, as its own search arranged it, which needn't be the lowest way. What is added can squeeze the spectators into the rest of a small cell, which can cost more than on a wide face at this coverage. Only a metal atom that is added, bare or in a complex, may bond to spectators, and not if one of its ligands is their like. Any other bond to one counts as another species, and so as another step. Whether such a layer would form, or last at a process's temperature, isn't tested here. Each reactant and product is at its lowest found, in a cell of its own with the whole layer. But Ni(iPr-amd)2* was sought by landing the free molecule, so a lower form may lie behind a barrier. A path may pass through such a form, and the values still count from the given one.", "the_layer_alone_in_rev-vdW-DF2": {"copies_by_their_bonds": {"C to 1 Al": 5, "C to 1 Al and 1 Ni": 2, "C to 1 Ni": 1}}, "search": "The learned potential PET-MAD began 32 scans, tried tops in 112 further arrangements of the spectators, and refined the lowest. A further search put DFT's top on the clean face among the spectators. DFT tried only the lowest few paths, and a lower one may exist. Moves between sites, of the spectators too, are taken to be faster than the step.", "known_errors": ["Against 15 barriers of small molecules on Ru, Rh, Ir and NiAl, derived from measurements (three are those of functionals that match molecular beams, one of them RPBE), the mean absolute error was 0.41 eV (46% of the mean size) in rev-vdW-DF2, 0.50 (55%) in r²SCAN+rVV10, 0.35 (39%) in optB88-vdW and 0.16 (18%) in RPBE. On average rev-vdW-DF2 put the 7 from the gas 0.56 eV (77%) too low, the 5 splittings on the surface 0.29 eV (31%) too low and the 3 recombinations 0.28 eV (22%) too high. In rev-vdW-DF2, 29 differences between them of over 0.2 eV (0.87 on average) were 58% off, and 86% had the right sign. So rev-vdW-DF2 missed our pass mark (0.2 eV and 25%, with differences under 50% off and 85% right in sign). RPBE met it. Trends between faces are barely tested. No measured case had a halogen, a precursor or a large ligand, or was on Mo or a silicide.", "In all 26 whole reactions that were checked against tabulated enthalpies (of metal halides, carbonyls and RuO₄), all four methods put the way from the gaseous precursor to the film too far uphill, by a mean 1.6 to 1.9 eV a molecule (47% to 57% of the mean size). Their spread doesn't show this error, and how it's shared among the steps is unknown.", "That check is of clean faces. Among spectators only two values were checked, water's binding among O on Ru and CO's barrier to burning among O on Rh (with 0.44 of a layer, against the measured 0.5), and the mean absolute error was 0.18 eV (20% of the mean size) in rev-vdW-DF2, 0.33 (37%) in r²SCAN+rVV10, 0.18 (21%) in optB88-vdW and 0.27 (30%) in RPBE. These are too few for a pass.", "A lower arrangement may exist. A fragment that is no step's reactant has seldom had such a start.", "Of 161 random states and tops on covered faces, a search twice as long from another seed found one lower by over 0.1 eV for 29 (18%), by 1.12 eV at most, and only a higher one for 25. It found one for 1 of the 2 that had none.", "In 14 random cases with no spin in the narrower cells, VASP's r²SCAN+rVV10 gave the saddles' heights over their two ends within 0.008 eV of this program's on average (1.0% of their mean size), and 0.04 eV at worst."], "outcome": "The top is a saddle that was converged on DFT's forces, with a negative curvature along its mode. DFT relaxations from its two sides gave the structures before and after it. Those could stop at 0.05 eV/Å, so either may be a shelf and no true minimum.", "top_above_the_reactants_eV": {"covered": {"rev-vdW-DF2": 3.16, "r²SCAN+rVV10": 2.98, "optB88-vdW": 3.1, "RPBE": 4.04, "range": "1.06 eV, 32% of their mean size (0.18 eV without RPBE)"}, "clean": {"rev-vdW-DF2": 0.21, "r²SCAN+rVV10": 0.03, "optB88-vdW": 0.19, "RPBE": 0.27}}, "top_above_the_free_molecule_eV": {"covered": {"rev-vdW-DF2": 2.23, "r²SCAN+rVV10": 1.98, "optB88-vdW": 1.75, "RPBE": 4.7, "range": "2.95 eV, 111% of their mean size (0.48 eV without RPBE)", "signs": "agree"}, "clean": {"rev-vdW-DF2": -1.86, "r²SCAN+rVV10": -2.19, "optB88-vdW": -2.18, "RPBE": 1.26}}, "rise_of_the_top_from_the_clean_face_eV": {"rev-vdW-DF2": 4.1, "r²SCAN+rVV10": 4.17, "optB88-vdW": 3.93, "RPBE": 3.44, "range": "0.73 eV, 19% of their mean size (0.24 eV without RPBE)", "signs": "agree"}, "rates": {"about": "By transition-state theory, at kT/h over the highest in free energy of the top and the two sides, with no tunnelling, diffusion or count of equivalent paths. Where two fragments meet, a constant is per site, and is to be multiplied by both coverages. The adsorbate's atoms vibrate harmonically on a rigid slab, with imaginary modes and those under 50 cm⁻¹ raised to that, which understates the entropy of what is loosely bound. They leave out the layer's own vibrations and the entropy of its arrangements. The products apart have no energy here, so no rise to them is counted.", "°C": [200, 300, 400], "forward": {"rev-vdW-DF2_zero_point_change_to_the_top_eV": -0.1, "rev-vdW-DF2_prefactor_over_the_top_at_300_°C_per_s": "3.5e+12", "log10_rate_constant_per_s": {"rev-vdW-DF2": [-20.1, -14.4, -10.3], "r²SCAN+rVV10": [-18.2, -12.8, -9.0], "optB88-vdW": [-19.5, -13.8, -9.9], "RPBE": [-29.5, -22.2, -17.0], "range": [11.3, 9.4, 8.0], "range_without_RPBE": [1.9, 1.6, 1.3]}}, "from_the_gas": {"about": "Of an ideal gas that is trapped at every collision, and then either leaves or takes this step, on 15 sites a nm². It assumes a free way to where the path begins, which may be a ready hole in the layer, so the real chance may be orders of magnitude lower.", "collisions_per_site_and_s_at_10_Pa": [4400.0, 4000.0, 3700.0], "log10_chance_per_collision_if_the_way_in_is_free": {"rev-vdW-DF2": [-30.1, -25.9, -22.9], "r²SCAN+rVV10": [-27.4, -23.7, -21.0], "optB88-vdW": [-25.0, -21.7, -19.3], "RPBE": [-56.5, -47.6, -41.4], "range": [31.5, 25.9, 22.1], "range_without_RPBE": [5.1, 4.2, 3.6]}}}, "in_rev-vdW-DF2": {"apart": {"Ni(iPr-amd)2*": "it lies clear of the slab"}, "along_the_path": {"before": {"eV_against_the_top_on_the_structures_mesh": -2.77, "parting_Ni1–N45_Å": 1.92, "bonded": "it lies clear of the slab"}, "top": {"eV_against_the_top_on_the_structures_mesh": 0.0, "parting_Ni1–N45_Å": 3.35, "bonded": "it lies clear of the slab; Ni to a spectator's H; Ni to a spectator's C"}, "after": {"eV_against_the_top_on_the_structures_mesh": -0.63, "parting_Ni1–N45_Å": 5.25, "bonded": "Ni to 2 Al and 1 Ni"}}, "at_the_top": {"bonds_to_the_slab_Å": "none, and the nearest contact is 2.90 Å", "own_bonds_Å": {"C2–C6": 1.51, "Ni1–N7": 1.91, "C6–N7": 1.34, "N7–C8": 1.46, "C8–C10": 1.54, "C8–C14": 1.53, "Ni1–N18": 2.02, "C6–N18": 1.33, "N18–C19": 1.46, "C19–C21": 1.53, "C19–C25": 1.52, "C29–C33": 1.53, "C33–N34": 1.33, "N34–C35": 1.45, "C35–C37": 1.53, "C35–C41": 1.54, "C33–N45": 1.34, "N45–C46": 1.45, "C46–C48": 1.53, "C46–C52": 1.54}, "bader_charge_e": -0.07, "bader_charges_e": {"Ni1": 0.69, "C2": 0.01, "C6": 1.0, "N7": -1.1, "C8": 0.38, "C10": 0.02, "C14": 0.02, "N18": -1.1, "C19": 0.38, "C21": 0.01, "C25": 0.03, "C29": -0.01, "C33": 1.0, "N34": -1.01, "C35": 0.38, "C37": 0.03, "C41": 0.02, "N45": -1.01, "C46": 0.38, "C48": 0.01, "C52": 0.02}, "work_function_eV": {"the_layer_alone": 4.01, "with_it": 3.91}, "moment_of_the_cell_μB": 1.91, "wavenumbers_cm-1": "33i 36 42 50 53 55 67 70 70 76 82 84 87 89 95 101 107 127 128 140 147 153 161 179 191 202 219 225 241 255 257 261 264 275 280 285 298 307 336 360 382 395 397 413 432 436 445 451 483 515 521 537 562 599 666 763 784 802 809 855 859 888 894 900 904 907 915 918 923 923 933 986 989 994 1003 1004 1053 1082 1089 1096 1103 1110 1116 1126 1137 1140 1149 1165 1178 1244 1273 1284 1292 1296 1312 1318 1322 1325 1327 1332 1337 1340 1342 1348 1349 1356 1362 1369 1394 1402 1413 1420 1424 1425 1428 1428 1430 1432 1435 1438 1440 1443 1445 1446 1449 1450 1452 1455 1461 1466 1474 2795 2863 2868 2901 2924 2930 2932 2937 2937 2945 2951 2951 2952 2961 2965 2986 2996 2997 2999 3000 3002 3003 3003 3007 3007 3015 3016 3019 3020 3021 3025 3028 3033 3093", "to_the_nearest_spectators_Å": ["Ni1–H(l) 1.75", "Ni1–C(l) 2.31", "H9–H(l) 1.95", "H17–H(l) 2.15"], "structure_Å": "Ni1 0.00 0.00 3.23; C2 -1.49 -2.42 5.89; H3 -1.09 -3.43 5.80; H4 -1.29 -2.04 6.91; H5 -2.59 -2.47 5.78; C6 -0.94 -1.48 4.85; N7 -0.03 -1.78 3.91; C8 0.86 -2.94 3.93; H9 1.58 -2.74 3.12; C10 1.66 -3.05 5.23; H11 2.23 -2.12 5.41; H12 2.37 -3.89 5.18; H13 1.02 -3.22 6.10; C14 0.17 -4.26 3.55; H15 -0.57 -4.58 4.29; H16 0.92 -5.06 3.45; H17 -0.34 -4.15 2.58; N18 -1.35 -0.23 4.71; C19 -2.14 0.43 5.74; H20 -2.85 -0.30 6.16; C21 -1.23 0.95 6.86; H22 -1.82 1.44 7.64; H23 -0.51 1.68 6.44; H24 -0.66 0.13 7.32; C25 -2.97 1.57 5.14; H26 -2.30 2.36 4.75; H27 -3.60 1.20 4.31; H28 -3.62 2.02 5.90; C29 3.27 3.80 6.14; H30 3.26 3.60 7.22; H31 3.20 4.89 6.01; H32 4.23 3.47 5.74; C33 2.09 3.09 5.46; N34 0.85 3.56 5.58; C35 0.58 4.76 6.35; H36 1.35 4.96 7.12; C37 -0.77 4.61 7.07; H38 -1.02 5.53 7.61; H39 -1.56 4.39 6.34; H40 -0.74 3.78 7.79; C41 0.52 5.96 5.40; H42 0.23 6.88 5.94; H43 -0.22 5.76 4.61; H44 1.49 6.14 4.91; N45 2.24 1.99 4.73; C46 3.52 1.31 4.65; H47 4.36 2.03 4.47; C48 3.49 0.34 3.47; H49 2.66 -0.38 3.59; H50 3.33 0.87 2.51; H51 4.44 -0.22 3.39; C52 3.82 0.55 5.95; H53 2.99 -0.13 6.17; H54 3.94 1.23 6.80; H55 4.75 -0.04 5.85; H(l) 0.56 1.50 2.52; C(l) -0.30 2.23 2.71; H(l) 2.95 -2.33 1.79; H(l) -2.42 -4.32 2.06"}}, "notes": ["Ni(iPr-amd)2* is bound differently on the clean face (Ni to 2 Al and 2 Ni; N to 1 Al (×2)), so the two faces' values are of unlike states.", "The two faces' tops are bound in unlike ways, so their difference includes a change of path.", "In RPBE the reactant lies above the free molecule at this structure, so barriers and rates from that state mean little there."], "run_times": ["a search for a fragment's layers with the learned potential PET-MAD (238 atoms): 16,288 s on 16 vCPUs (Intel Xeon).", "anneals by molecular dynamics, and relaxations with a learned potential, and not DFT (168 atoms): 111 s on one shared H100.", "relaxations with a learned potential, and not DFT (168 atoms): 2 s on one shared H100.", "rev-vdW-DF2 relaxation of a slab in our DFT code, 4 runs (168 atoms): 403 to 676 s each on 16 vCPUs (AMD EPYC, Intel Xeon).", "rev-vdW-DF2 single point on a slab in our DFT code, with a search for lower electronic states, 3 runs (168 atoms): 129 to 836 s each on 16 vCPUs (AMD EPYC, Intel Xeon).", "a search for a fragment's poses with the learned potential PET-MAD (167 atoms): 935 s on 16 vCPUs (AMD EPYC).", "a search for a step's saddles with the learned potential PET-MAD, 3 runs (167 to 223 atoms): 2,828 to 10,200 s each on 16 vCPUs (AMD EPYC, Intel Xeon).", "a search for a fragment's poses among spectators with the learned potential PET-MAD (223 atoms): 2,015 s on 16 vCPUs (AMD EPYC).", "rev-vdW-DF2 search for a saddle and its ends in our DFT code, with the learned potential PET-MAD choosing the steps (223 atoms): 4,870 s on 16 vCPUs (AMD EPYC).", "r²SCAN+rVV10 single point on a slab in our DFT code, with a search for lower electronic states (168 atoms): 371 s on 16 vCPUs (AMD EPYC).", "optB88-vdW single point on a slab in our DFT code, with a search for lower electronic states (168 atoms): 185 s on 16 vCPUs (Intel Xeon).", "RPBE single point on a slab in our DFT code, with a search for lower electronic states (168 atoms): 142 s on 16 vCPUs (Intel Xeon).", "rev-vdW-DF2 single point on a slab in our DFT code, with a search for lower electronic states (223 atoms): 488 s on 32 vCPUs (AMD EPYC).", "r²SCAN+rVV10 single point on a slab in our DFT code, with a search for lower electronic states (223 atoms): 754 s on 32 vCPUs (AMD EPYC).", "optB88-vdW single point on a slab in our DFT code, with a search for lower electronic states (223 atoms): 383 s on 32 vCPUs (AMD EPYC).", "RPBE single point on a slab in our DFT code, with a search for lower electronic states (223 atoms): 255 s on 32 vCPUs (AMD EPYC).", "rev-vdW-DF2 force constants of an adsorbate by finite differences in our DFT code, 10 runs (223 atoms): 1,979 to 5,503 s each on 16 vCPUs (AMD EPYC, Intel Xeon)."]}